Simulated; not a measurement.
{"step": "CH3CH(CH3)OH* → CH3C(CH3)OH* + H*", "covered_by": "acac*, 3 in the cell, or 1.9 a nm²", "abbreviations": {"acac": "acetylacetonate, C5H7O2"}, "face": "Rh(111)", "about": "Part of a network of reactions for the thermal atomic layer deposition of Rh on itself. The slab was cut from the crystal at rev-vdW-DF2's lattice (a = 3.811 Å), and is 6.6 Å thick, with its lowest 50% of atoms held. In rev-vdW-DF2's tests of this slab with Cl, CO and an adatom, a finer k-mesh than the energies' moved an energy of adsorption by up to 0.01 eV (0.6%), a wider cell (where the site was the same) by 0.04 eV (2.1%), and more held layers by 0.06 eV (3.0%), where the percentages are of those energies' mean size. The clean slab has no moment in rev-vdW-DF2, but r²SCAN+rVV10 has a magnetic state that is 3 meV an atom lower, which isn't used.", "method": "Plane-wave PAW DFT in our DFT code. rev-vdW-DF2 made the structures and vibrations, from starts that learned potentials proposed, and r²SCAN+rVV10, optB88-vdW and RPBE are single points on those structures. optB88-vdW is close kin to rev-vdW-DF2, so their agreement shows little. RPBE has no dispersion, so it binds large fragments too weakly, to the slab and to each other. A star marks what is adsorbed. Energies are electronic, with no zero-point energy unless they say so. PET-MAD ran with D3 dispersion. The slab is Rh100, with its lowest 50 atoms held, in a cell of 1.57 nm² by 25 Å, with a dipole correction. Its k-mesh is 2×2 shifted for structures and 3×3 for energies, which are extrapolated from a Gaussian smearing of 0.2 eV. Each energy had a search for lower electronic states. rev-vdW-DF2's also tested for a magnet, and the other methods have spin only where it found one. In a bond or a structure the slab's atoms are marked (s) and the layer's (l), and z is from the slab's highest atom under the layer alone. Atoms count as bonded within 1.22 times the sum of their covalent radii plus 0.1 Å, and hollows of different stacking aren't told apart. Wavenumbers are with the slab held still, so by the reduced mass the stretch of a bond to one of its atoms is too low, by up to about half where that atom is much the lighter. The layer is held still too, so the stretch of a heavy atom's bond to one of its light atoms can be several times too low. The layer's copies are spectators, and whatever the equation names is added to them. Every structure has that same count, which stay whole on the slab but are arranged anew, and its energy is taken against the layer alone, as its own search arranged it, which needn't be the lowest way. What is added can squeeze the spectators into the rest of a small cell, which can cost more than on a wide face at this coverage. Only a metal atom that is added, bare or in a complex, may bond to spectators, and not if one of its ligands is their like. Any other bond to one counts as another species, and so as another step. Whether such a layer would form, or last at a process's temperature, isn't tested here. Each reactant and product is at its lowest found, in a cell of its own with the whole layer.", "the_layer_alone_in_rev-vdW-DF2": {"copies_by_their_bonds": {"C to 1 Rh (×3); O to 1 Rh; O to 2 Rh": 3}}, "search": "The learned potential PET-MAD began 18 scans and 40 guesses with the bonds half made, tried tops in 112 further arrangements of the spectators, and refined the lowest. DFT tried 3 of its lowest paths, and a lower one may exist. Moves between sites, of the spectators too, are taken to be faster than the step.", "known_errors": ["Against 15 barriers of small molecules on Ru, Rh, Ir and NiAl, derived from measurements (three are those of functionals that match molecular beams, one of them RPBE), the mean absolute error was 0.41 eV (46% of the mean size) in rev-vdW-DF2, 0.50 (55%) in r²SCAN+rVV10, 0.35 (39%) in optB88-vdW and 0.16 (18%) in RPBE. On average rev-vdW-DF2 put the 7 from the gas 0.56 eV (77%) too low, the 5 splittings on the surface 0.29 eV (31%) too low and the 3 recombinations 0.28 eV (22%) too high. In rev-vdW-DF2, 29 differences between them of over 0.2 eV (0.87 on average) were 58% off, and 86% had the right sign. So rev-vdW-DF2 missed our pass mark (0.2 eV and 25%, with differences under 50% off and 85% right in sign). RPBE met it. Trends between faces are barely tested. No measured case had a halogen, a precursor or a large ligand, or was on Mo or a silicide.", "That check is of clean faces. Among spectators only two values were checked, water's binding among O on Ru and CO's barrier to burning among O on Rh (with 0.44 of a layer, against the measured 0.5), and the mean absolute error was 0.18 eV (20% of the mean size) in rev-vdW-DF2, 0.33 (37%) in r²SCAN+rVV10, 0.18 (21%) in optB88-vdW and 0.27 (30%) in RPBE. These are too few for a pass.", "A lower arrangement may exist. A fragment that is no step's reactant has seldom had such a start.", "Of 161 random states and tops on covered faces, a search twice as long from another seed found one lower by over 0.1 eV for 29 (18%), by 1.12 eV at most, and only a higher one for 25. It found one for 1 of the 2 that had none.", "In 14 random cases with no spin in the narrower cells, VASP's r²SCAN+rVV10 gave the saddles' heights over their two ends within 0.008 eV of this program's on average (1.0% of their mean size), and 0.04 eV at worst."], "outcome": "The top is a saddle that was converged on DFT's forces, with a negative curvature along its mode. DFT relaxations from its two sides gave the structures before and after it. Those could stop at 0.05 eV/Å, so either may be a shelf and no true minimum.", "top_above_the_reactants_eV": {"covered": {"rev-vdW-DF2": 1.14, "r²SCAN+rVV10": 1.17, "optB88-vdW": 1.29, "RPBE": 1.38, "range": "0.24 eV, 19% of their mean size (0.15 eV without RPBE)"}, "clean": {"rev-vdW-DF2": 0.79, "r²SCAN+rVV10": 0.76, "optB88-vdW": 0.88, "RPBE": 1.1}}, "top_above_the_free_molecule_eV": {"covered": {"rev-vdW-DF2": 0.04, "r²SCAN+rVV10": -0.16, "optB88-vdW": 0.07, "RPBE": 1.66, "range": "1.82 eV, 377% of their mean size (0.23 eV without RPBE)", "signs": "differ"}, "clean": {"rev-vdW-DF2": -0.04, "r²SCAN+rVV10": -0.27, "optB88-vdW": -0.02, "RPBE": 1.16}}, "rise_of_the_top_from_the_clean_face_eV": {"rev-vdW-DF2": 0.08, "r²SCAN+rVV10": 0.11, "optB88-vdW": 0.09, "RPBE": 0.5, "range": "0.42 eV, 215% of their mean size (0.03 eV without RPBE)", "signs": "agree"}, "rates": {"about": "By transition-state theory, at kT/h over the highest in free energy of the top and the two sides, with no tunnelling, diffusion or count of equivalent paths. Where two fragments meet, a constant is per site, and is to be multiplied by both coverages. The adsorbate's atoms vibrate harmonically on a rigid slab, with imaginary modes and those under 50 cm⁻¹ raised to that, which understates the entropy of what is loosely bound. They leave out the layer's own vibrations and the entropy of its arrangements. The products apart have no energy here, so no rise to them is counted.", "°C": [200, 300, 400], "forward": {"rev-vdW-DF2_zero_point_change_to_the_top_eV": -0.18, "rev-vdW-DF2_prefactor_over_the_top_at_300_°C_per_s": "3.7e+12", "log10_rate_constant_per_s": {"rev-vdW-DF2": [2.2, 4.1, 5.4], "r²SCAN+rVV10": [1.9, 3.9, 5.2], "optB88-vdW": [0.6, 2.8, 4.3], "RPBE": [-0.3, 2.0, 3.6], "range": [2.5, 2.1, 1.8], "range_without_RPBE": [1.6, 1.3, 1.1]}}, "from_the_gas": {"about": "Of an ideal gas that is trapped at every collision, and then either leaves or takes this step, on 15 sites a nm². It assumes a free way to where the path begins, which may be a ready hole in the layer, so the real chance may be orders of magnitude lower.", "collisions_per_site_and_s_at_10_Pa": [10000.0, 9500.0, 8700.0], "log10_chance_per_collision_if_the_way_in_is_free": {"rev-vdW-DF2": [-4.1, -4.1, -4.1], "r²SCAN+rVV10": [-1.9, -2.3, -2.5], "optB88-vdW": [-4.4, -4.3, -4.3], "RPBE": [-21.3, -18.3, -16.2], "range": [19.4, 16.0, 13.7], "range_without_RPBE": [2.5, 2.0, 1.8]}}}, "in_rev-vdW-DF2": {"apart": {"CH3CH(CH3)OH*": "O to 1 Rh", "H*": "H to 3 Rh"}, "along_the_path": {"before": {"eV_against_the_top_on_the_structures_mesh": -0.8, "parting_C5–H6_Å": 1.12, "bonded": "O to 1 Rh"}, "top": {"eV_against_the_top_on_the_structures_mesh": 0.0, "parting_C5–H6_Å": 1.56, "bonded": "C to 1 Rh; H to 1 Rh; O to 1 Rh"}, "after": {"eV_against_the_top_on_the_structures_mesh": -0.78, "parting_C5–H6_Å": 2.64, "bonded": "C to 1 Rh; H to 3 Rh; O to 1 Rh"}}, "at_the_top": {"bonds_to_the_slab_Å": {"C5–Rh(s)": [2.36], "H6–Rh(s)": [1.6], "O11–Rh(s)": [2.28]}, "own_bonds_Å": {"C1–C5": 1.53, "C5–C7": 1.51, "C5–O11": 1.43}, "bader_charge_e": 0.12, "bader_charges_e": {"C1": 0.01, "C5": 0.38, "C7": 0.03, "O11": -1.05}, "work_function_eV": {"the_layer_alone": 4.37, "with_it": 4.2}, "wavenumbers_cm-1": "880i 76 96 124 151 201 258 261 317 337 405 465 498 760 847 901 935 975 1058 1104 1147 1329 1345 1362 1382 1408 1434 1436 1993 2831 2907 2920 2997 3020 3022 3108", "to_the_nearest_spectators_Å": ["H12–O(l) 1.70", "H8–H(l) 2.32", "H2–H(l) 3.03"], "structure_Å": "C1 0.00 0.00 3.27; H2 -1.08 0.12 3.42; H3 0.52 0.19 4.23; H4 0.21 -1.03 2.96; C5 0.49 1.02 2.24; H6 -0.47 0.21 1.30; C7 0.18 2.43 2.69; H8 -0.89 2.62 2.64; H9 0.72 3.18 2.08; H10 0.53 2.55 3.73; O11 1.90 0.88 2.05; H12 2.17 -0.08 2.17; Rh(s) -0.17 1.05 -0.03; Rh(s) 2.48 1.08 -0.14; O(l) 2.69 -1.59 1.60; H(l) -2.80 3.93 2.91; H(l) -2.53 -2.48 2.83"}}, "notes": ["Some of the clean face's values are from a cell of another width.", "In RPBE the reactant lies above the free molecule at this structure, so barriers and rates from that state mean little there."], "doubts": ["The barrier to getting through the layer from the gas has no estimate here, and may be what limits this step."], "run_times": ["a search for a fragment's layers with the learned potential PET-MAD (226 atoms): 5,466 s on 16 vCPUs (AMD EPYC).", "anneals by molecular dynamics, and relaxations with a learned potential, and not DFT (142 atoms): 129 s on one shared H100.", "relaxations with a learned potential, and not DFT (142 atoms): 2 s on one shared H100.", "rev-vdW-DF2 relaxation of a slab in our DFT code, 4 runs (142 atoms): 173 to 250 s each on 16 vCPUs (AMD EPYC).", "a run of our DFT code that needed more memory (142 atoms): 953 s on 16 vCPUs (AMD EPYC).", "rev-vdW-DF2 single point on a slab in our DFT code, with a search for lower electronic states (142 atoms): 484 s on 32 vCPUs (AMD EPYC).", "a search for a fragment's poses with the learned potential PET-MAD (112 atoms): 1,099 s on 16 vCPUs (AMD EPYC).", "a search for a step's saddles with the learned potential PET-MAD, 2 runs (112 to 154 atoms): 1,420 to 3,893 s each on 16 vCPUs (AMD EPYC, Intel Xeon).", "a search for a fragment's poses among spectators with the learned potential PET-MAD (154 atoms): 692 s on 16 vCPUs (AMD EPYC).", "rev-vdW-DF2 search for a saddle and its ends in our DFT code, with the learned potential PET-MAD choosing the steps (154 atoms): 2,230 s on 16 vCPUs (AMD EPYC).", "rev-vdW-DF2 single point on a slab in our DFT code, with a search for lower electronic states, 3 runs (142 to 154 atoms): 87 to 2,484 s each on 16 vCPUs (AMD EPYC, Intel Xeon).", "r²SCAN+rVV10 single point on a slab in our DFT code, with a search for lower electronic states, 2 runs (142 to 154 atoms): 516 to 625 s each on 16 vCPUs (AMD EPYC, Intel Xeon).", "optB88-vdW single point on a slab in our DFT code, with a search for lower electronic states, 2 runs (142 to 154 atoms): 153 to 244 s each on 16 vCPUs (AMD EPYC, Intel Xeon).", "RPBE single point on a slab in our DFT code, with a search for lower electronic states, 2 runs (142 to 154 atoms): 143 to 242 s each on 16 vCPUs (AMD EPYC, Intel Xeon).", "rev-vdW-DF2 force constants of an adsorbate by finite differences in our DFT code, 2 runs (154 atoms): 1,287 to 1,439 s each on 16 vCPUs (AMD EPYC)."]}